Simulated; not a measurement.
{"material": "amorphous Si₀.₈Y₀.₂O₁.₉ on GaN", "family": "amorphous insulators on GaN and silicon carbide", "design": {"channel": "GaN", "host": "Si", "guest": "Y", "share": 0.2, "nitrogen": 0}, "what": "one periodic stack of amorphous Si₀.₈Y₀.₂O₁.₉ and GaN(0001), with two interfaces", "formula": "Ga120Y8H18N120O85Si32", "method": "Quenched from the melt with the learned potential PET-MAD, and partly relaxed in r²SCAN with the channel's inner planes held. The barriers use this stack's line-up, HSE06 edges for the channel, and dielectric-dependent PBE0 edges for the vibrating glass. The channel is two mirrored halves, whose backs are capped with hydrogen and face each other across a gap.", "check_against_measurements": {"summary": "Barriers for holes were compared with 18 photoemission values from three groups, mostly of simple oxides on GaN. A change of insulator within one group's values was 0.63 eV off, against 1.03 eV for predicting no change, but among the metal oxides alone it was hardly better than predicting no change. Barriers for electrons failed the same check (1.6 eV off, no better than no change), and oxynitrides, the interface's own dipole and the other properties are unchecked.", "properties": {"barrier for holes": {"bar": "missed, with an error in a change of 0.63 eV, where 0.5 was allowed and predicting no change gives 1.03", "least_change_taken_as_resolved": "0.65 eV"}}, "failed": {"barrier for electrons": "an error in a change of 1.63 eV, against a bar of 0.50 and 1.60 for predicting no change"}}, "known_limit": "Against 12 measured cases on GaN and SiC, ten of this method's conduction edges were within about 0.8 eV, as often high as low. MgO's was about 3 eV too low, and that of an oxide of Al and Ti 1.5 eV too high. So a change in the barrier for electrons between insulators was no better than predicting none.", "caveats": ["By our own rule, a cell is partly crystallised if its cations' strongest Bragg peak is over half a perfect crystal's. Glassy ones have 0.15 to 0.4 of it, and some lie between.", "The hybrid's gaps of these glasses can miss those of real films by about 2 eV either way. Silica's is 9.9 eV against a measured 8.9 (Afanas'ev and Stesmans, 2000), and MgO's barriers on GaN are 2.3 eV for holes and 0.1 for electrons, against a measured 1.2 and 2.8 (Supardan and colleagues, 2019)."], "against_photoemission": "This very pair wasn't compared. In the check's SiO₂ on GaN, the barrier for holes is within 0.1 eV of the median of 2 series of measurements (whose values span 1.2 eV). This design may miss by another amount.", "quench_ps": 13.8, "partly_crystallised": false, "strongest_bragg_peak_of_the_cations": 0.237, "barriers_ev": {"electrons": 3.265, "holes": 2.124}, "r2scan_gap_at_one_k_point_ev": 2.269, "largest_force_left_ev_angstrom": 0.045, "structure_from_learned_potential": {"lattice_angstrom": [[9.567, 5.524, 0.0], [-9.567, 5.524, 0.0], [0.0, 0.0, 46.679]], "sites_fractional": [["Ga", 0.0007, 0.4963, 0.6009], ["Ga", 0.1711, 0.8281, 0.6034], ["Ga", 0.0155, 0.0044, 0.6031], ["Ga", 0.1709, 0.3341, 0.6028], ["Ga", 0.3369, 0.6686, 0.5998], ["Ga", 0.3319, 0.1617, 0.605], ["Ga", 0.5015, 0.5029, 0.6023], ["Ga", 0.6695, 0.8356, 0.5998], ["Ga", 0.5006, 0.9979, 0.5961], ["Ga", 0.6653, 0.328, 0.5986], ["Ga", 0.8293, 0.6554, 0.6009], ["Ga", 0.8404, 0.1673, 0.5992], ["N", 0.1658, 0.6637, 0.5876], ["N", 0.3311, 0.9977, 0.5874], ["N", 0.1742, 0.1716, 0.5871], ["N", 0.3359, 0.501, 0.5879], ["N", 0.5032, 0.8336, 0.5845], ["N", 0.4994, 0.3334, 0.5886], ["N", 0.671, 0.6676, 0.5877], ["N", 0.8438, 0.9993, 0.5881], ["N", 0.6705, 0.1651, 0.5858], ["N", 0.8321, 0.4948, 0.5865], ["N", 0.9986, 0.8262, 0.5902], ["N", 0.0074, 0.3359, 0.5867], ["Ga", 0.1666, 0.6668, 0.5458], ["Ga", 0.3316, 0.0002, 0.5457], ["Ga", 0.168, 0.1679, 0.546], ["Ga", 0.3332, 0.4995, 0.546], ["Ga", 0.5001, 0.8327, 0.544], ["Ga", 0.4985, 0.333, 0.5463], ["Ga", 0.667, 0.6664, 0.5456], ["Ga", 0.8355, 0.9997, 0.5459], ["Ga", 0.6677, 0.1668, 0.5443], ["Ga", 0.8336, 0.4996, 0.5449], ["Ga", 1.0, 0.8327, 0.5467], ["Ga", 0.0023, 0.3345, 0.5454], ["N", 0.0, 0.5, 0.5317], ["N", 0.1667, 0.8333, 0.5317], ["N", 0.0, 0.0, 0.5317], ["N", 0.1667, 0.3333, 0.5317], ["N", 0.3333, 0.6667, 0.5317], ["N", 0.3333, 0.1667, 0.5317], ["N", 0.5, 0.5, 0.5317], ["N", 0.6667, 0.8333, 0.5317], ["N", 0.5, 0.0, 0.5317], ["N", 0.6667, 0.3333, 0.5317], ["N", 0.8333, 0.6667, 0.5317], ["N", 0.8333, 0.1667, 0.5317], ["Ga", 0.0, 0.5, 0.4898], ["Ga", 0.1667, 0.8333, 0.4898], ["Ga", 0.0, 0.0, 0.4898], ["Ga", 0.1667, 0.3333, 0.4898], ["Ga", 0.3333, 0.6667, 0.4898], ["Ga", 0.3333, 0.1667, 0.4898], ["Ga", 0.5, 0.5, 0.4898], ["Ga", 0.6667, 0.8333, 0.4898], ["Ga", 0.5, 0.0, 0.4898], ["Ga", 0.6667, 0.3333, 0.4898], ["Ga", 0.8333, 0.6667, 0.4898], ["Ga", 0.8333, 0.1667, 0.4898], ["N", 0.1667, 0.6667, 0.4761], ["N", 0.3333, 1.0, 0.4761], ["N", 0.1667, 0.1667, 0.4761], ["N", 0.3333, 0.5, 0.4761], ["N", 0.5, 0.8333, 0.4761], ["N", 0.5, 0.3333, 0.4761], ["N", 0.6667, 0.6667, 0.4761], ["N", 0.8333, 1.0, 0.4761], ["N", 0.6667, 0.1667, 0.4761], ["N", 0.8333, 0.5, 0.4761], ["N", 0.0, 0.8333, 0.4761], ["N", 1.0, 0.3333, 0.4761], ["Ga", 0.1667, 0.6667, 0.4342], ["Ga", 0.3333, 1.0, 0.4342], ["Ga", 0.1667, 0.1667, 0.4342], ["Ga", 0.3333, 0.5, 0.4342], ["Ga", 0.5, 0.8333, 0.4342], ["Ga", 0.5, 0.3333, 0.4342], ["Ga", 0.6667, 0.6667, 0.4342], ["Ga", 0.8333, 1.0, 0.4342], ["Ga", 0.6667, 0.1667, 0.4342], ["Ga", 0.8333, 0.5, 0.4342], ["Ga", 0.0, 0.8333, 0.4342], ["Ga", 1.0, 0.3333, 0.4342], ["N", 0.0, 0.5, 0.4204], ["N", 0.1667, 0.8333, 0.4204], ["N", 0.0, 0.0, 0.4204], ["N", 0.1667, 0.3333, 0.4204], ["N", 0.3333, 0.6667, 0.4204], ["N", 0.3333, 0.1667, 0.4204], ["N", 0.5, 0.5, 0.4204], ["N", 0.6667, 0.8333, 0.4204], ["N", 0.5, 0.0, 0.4204], ["N", 0.6667, 0.3333, 0.4204], ["N", 0.8333, 0.6667, 0.4204], ["N", 0.8333, 0.1667, 0.4204], ["Ga", 0.0, 0.5, 0.3785], ["Ga", 0.1667, 0.8333, 0.3785], ["Ga", 0.0, 0.0, 0.3785], ["Ga", 0.1667, 0.3333, 0.3785], ["Ga", 0.3333, 0.6667, 0.3785], ["Ga", 0.3333, 0.1667, 0.3785], ["Ga", 0.5, 0.5, 0.3785], ["Ga", 0.6667, 0.8333, 0.3785], ["Ga", 0.5, 0.0, 0.3785], ["Ga", 0.6667, 0.3333, 0.3785], ["Ga", 0.8333, 0.6667, 0.3785], ["Ga", 0.8333, 0.1667, 0.3785], ["N", 0.1667, 0.6667, 0.3648], ["N", 0.3333, 1.0, 0.3648], ["N", 0.1667, 0.1667, 0.3648], ["N", 0.3333, 0.5, 0.3648], ["N", 0.5, 0.8333, 0.3648], ["N", 0.5, 0.3333, 0.3648], ["N", 0.6667, 0.6667, 0.3648], ["N", 0.8333, 1.0, 0.3648], ["N", 0.6667, 0.1667, 0.3648], ["N", 0.8333, 0.5, 0.3648], ["N", 0.0, 0.8333, 0.3648], ["N", 1.0, 0.3333, 0.3648], ["H", 0.3333, 1.0, 0.343], ["H", 0.1667, 0.1667, 0.343], ["H", 0.3333, 0.5, 0.343], ["H", 0.5, 0.8333, 0.343], ["H", 0.6667, 0.6667, 0.343], ["H", 0.6667, 0.1667, 0.343], ["H", 0.8333, 0.5, 0.343], ["H", 0.0, 0.8333, 0.343], ["H", 1.0, 0.3333, 0.343], ["Ga", 0.9895, 0.4914, 0.9966], ["Ga", 0.168, 0.8337, 0.0009], ["Ga", 0.9905, 0.9864, 0.9961], ["Ga", 0.1608, 0.3275, 0.0006], ["Ga", 0.3295, 0.6668, 0.0001], ["Ga", 0.3295, 0.1637, 0.0025], ["Ga", 0.4976, 0.5003, 0.9983], ["Ga", 0.6598, 0.8285, 0.0003], ["Ga", 0.508, 0.0018, 0.0048], ["Ga", 0.6641, 0.3383, 0.0005], ["Ga", 0.8318, 0.665, 0.998], ["Ga", 0.8165, 0.1508, 0.0034], ["N", 0.1574, 0.6588, 0.0118], ["N", 0.3371, 0.0009, 0.0149], ["N", 0.1577, 0.1565, 0.0126], ["N", 0.329, 0.4981, 0.013], ["N", 0.4931, 0.8276, 0.0159], ["N", 0.495, 0.332, 0.0136], ["N", 0.665, 0.6602, 0.0137], ["N", 0.8325, 0.9917, 0.0141], ["N", 0.6654, 0.1771, 0.0166], ["N", 0.8337, 0.5016, 0.0132], ["N", 0.999, 0.8299, 0.0132], ["N", 0.9907, 0.3249, 0.0118], ["Ga", 0.1651, 0.6651, 0.0547], ["Ga", 0.3336, 0.0001, 0.0565], ["Ga", 0.1641, 0.1642, 0.0552], ["Ga", 0.334, 0.5004, 0.0551], ["Ga", 0.4994, 0.8317, 0.0567], ["Ga", 0.5001, 0.3339, 0.0556], ["Ga", 0.6668, 0.6652, 0.0551], ["Ga", 0.8339, 0.9978, 0.0557], ["Ga", 0.6669, 0.169, 0.0573], ["Ga", 0.8343, 0.5012, 0.055], ["Ga", 0.999, 0.8329, 0.0549], ["Ga", 0.999, 0.3333, 0.055], ["N", 0.0, 0.5, 0.0693], ["N", 0.1667, 0.8333, 0.0693], ["N", 0.0, 0.0, 0.0693], ["N", 0.1667, 0.3333, 0.0693], ["N", 0.3333, 0.6667, 0.0693], ["N", 0.3333, 0.1667, 0.0693], ["N", 0.5, 0.5, 0.0693], ["N", 0.6667, 0.8333, 0.0693], ["N", 0.5, 0.0, 0.0693], ["N", 0.6667, 0.3333, 0.0693], ["N", 0.8333, 0.6667, 0.0693], ["N", 0.8333, 0.1667, 0.0693], ["Ga", 0.0, 0.5, 0.1113], ["Ga", 0.1667, 0.8333, 0.1113], ["Ga", 0.0, 0.0, 0.1113], ["Ga", 0.1667, 0.3333, 0.1113], ["Ga", 0.3333, 0.6667, 0.1113], ["Ga", 0.3333, 0.1667, 0.1113], ["Ga", 0.5, 0.5, 0.1113], ["Ga", 0.6667, 0.8333, 0.1113], ["Ga", 0.5, 0.0, 0.1113], ["Ga", 0.6667, 0.3333, 0.1113], ["Ga", 0.8333, 0.6667, 0.1113], ["Ga", 0.8333, 0.1667, 0.1113], ["N", 0.1667, 0.6667, 0.125], ["N", 0.3333, 1.0, 0.125], ["N", 0.1667, 0.1667, 0.125], ["N", 0.3333, 0.5, 0.125], ["N", 0.5, 0.8333, 0.125], ["N", 0.5, 0.3333, 0.125], ["N", 0.6667, 0.6667, 0.125], ["N", 0.8333, 1.0, 0.125], ["N", 0.6667, 0.1667, 0.125], ["N", 0.8333, 0.5, 0.125], ["N", 0.0, 0.8333, 0.125], ["N", 1.0, 0.3333, 0.125], ["Ga", 0.1667, 0.6667, 0.1669], ["Ga", 0.3333, 1.0, 0.1669], ["Ga", 0.1667, 0.1667, 0.1669], ["Ga", 0.3333, 0.5, 0.1669], ["Ga", 0.5, 0.8333, 0.1669], ["Ga", 0.5, 0.3333, 0.1669], ["Ga", 0.6667, 0.6667, 0.1669], ["Ga", 0.8333, 1.0, 0.1669], ["Ga", 0.6667, 0.1667, 0.1669], ["Ga", 0.8333, 0.5, 0.1669], ["Ga", 0.0, 0.8333, 0.1669], ["Ga", 1.0, 0.3333, 0.1669], ["N", 0.0, 0.5, 0.1806], ["N", 0.1667, 0.8333, 0.1806], ["N", 0.0, 0.0, 0.1806], ["N", 0.1667, 0.3333, 0.1806], ["N", 0.3333, 0.6667, 0.1806], ["N", 0.3333, 0.1667, 0.1806], ["N", 0.5, 0.5, 0.1806], ["N", 0.6667, 0.8333, 0.1806], ["N", 0.5, 0.0, 0.1806], ["N", 0.6667, 0.3333, 0.1806], ["N", 0.8333, 0.6667, 0.1806], ["N", 0.8333, 0.1667, 0.1806], ["Ga", 0.0, 0.5, 0.2226], ["Ga", 0.1667, 0.8333, 0.2226], ["Ga", 0.0, 0.0, 0.2226], ["Ga", 0.1667, 0.3333, 0.2226], ["Ga", 0.3333, 0.6667, 0.2226], ["Ga", 0.3333, 0.1667, 0.2226], ["Ga", 0.5, 0.5, 0.2226], ["Ga", 0.6667, 0.8333, 0.2226], ["Ga", 0.5, 0.0, 0.2226], ["Ga", 0.6667, 0.3333, 0.2226], ["Ga", 0.8333, 0.6667, 0.2226], ["Ga", 0.8333, 0.1667, 0.2226], ["N", 0.1667, 0.6667, 0.2363], ["N", 0.3333, 1.0, 0.2363], ["N", 0.1667, 0.1667, 0.2363], ["N", 0.3333, 0.5, 0.2363], ["N", 0.5, 0.8333, 0.2363], ["N", 0.5, 0.3333, 0.2363], ["N", 0.6667, 0.6667, 0.2363], ["N", 0.8333, 1.0, 0.2363], ["N", 0.6667, 0.1667, 0.2363], ["N", 0.8333, 0.5, 0.2363], ["N", 0.0, 0.8333, 0.2363], ["N", 1.0, 0.3333, 0.2363], ["H", 0.3333, 1.0, 0.2581], ["H", 0.1667, 0.1667, 0.2581], ["H", 0.3333, 0.5, 0.2581], ["H", 0.5, 0.8333, 0.2581], ["H", 0.6667, 0.6667, 0.2581], ["H", 0.6667, 0.1667, 0.2581], ["H", 0.8333, 0.5, 0.2581], ["H", 0.0, 0.8333, 0.2581], ["H", 1.0, 0.3333, 0.2581], ["Si", 0.3092, 0.314, 0.9477], ["Si", 0.1914, 0.7732, 0.7973], ["O", 0.0841, 0.024, 0.8398], ["O", 0.6359, 0.8488, 0.6372], ["O", 0.7308, 0.9356, 0.8796], ["O", 0.2206, 0.4689, 0.6892], ["O", 0.3883, 0.5023, 0.8206], ["O", 0.7345, 0.7293, 0.6762], ["O", 0.6633, 0.0159, 0.9781], ["O", 0.9149, 0.1098, 0.8156], ["Si", 0.4423, 0.9167, 0.7581], ["Si", 0.4922, 0.7524, 0.9446], ["O", 0.1669, 0.6907, 0.9066], ["O", 0.8395, 0.6689, 0.9586], ["O", 0.2561, 0.2514, 0.693], ["O", 0.9908, 0.7817, 0.7453], ["O", 0.4247, 0.9435, 0.7244], ["O", 0.6264, 0.3004, 0.8551], ["O", 0.7733, 0.5633, 0.6435], ["Si", 0.1569, 0.8279, 0.9013], ["O", 0.6865, 0.2984, 0.6405], ["Si", 0.0689, 0.1364, 0.8193], ["O", 0.2918, 0.9786, 0.9129], ["O", 0.8266, 0.7803, 0.8525], ["O", 0.1956, 0.069, 0.7358], ["O", 0.2681, 0.022, 0.6866], ["Si", 0.825, 0.4481, 0.6556], ["O", 0.4197, 0.175, 0.6404], ["O", 0.7846, 0.3884, 0.9078], ["Y", 0.7069, 0.0056, 0.8001], ["Si", 0.6214, 0.0518, 0.9472], ["O", 0.8944, 0.9847, 0.6562], ["O", 0.967, 0.4931, 0.6392], ["O", 0.0305, 0.6649, 0.7904], ["O", 0.5816, 0.6544, 0.8734], ["O", 0.9596, 0.452, 0.9562], ["Si", 0.4985, 0.8432, 0.6492], ["O", 0.157, 0.2793, 0.8382], ["O", 0.1976, 0.3291, 0.6413], ["O", 0.2784, 0.5138, 0.8686], ["Si", 0.8044, 0.3608, 0.9424], ["O", 0.147, 0.1458, 0.7887], ["O", 0.525, 0.5426, 0.6404], ["O", 0.4892, 0.8543, 0.6832], ["O", 0.8376, 0.9975, 0.7621], ["Y", 0.4367, 0.7221, 0.8408], ["O", 0.3093, 0.163, 0.9573], ["O", 0.5114, 0.2666, 0.8989], ["Si", 0.8754, 0.8726, 0.6805], ["O", 0.1517, 0.8536, 0.8669], ["O", 0.1779, 0.3196, 0.9615], ["O", 0.5904, 0.4694, 0.6895], ["Si", 0.1581, 0.9488, 0.6591], ["O", 0.7714, 0.7593, 0.9121], ["O", 0.4425, 0.6352, 0.9202], ["O", 0.4603, 0.4384, 0.9599], ["O", 0.4827, 0.067, 0.9554], ["Y", 0.1578, 0.8075, 0.72], ["Si", 0.4966, 0.6738, 0.7526], ["Si", 0.898, 0.8035, 0.9375], ["O", 0.5205, 0.0061, 0.6374], ["O", 0.7632, 0.1949, 0.94], ["Si", 0.4626, 0.2536, 0.8639], ["O", 0.0101, 0.2153, 0.6845], ["O", 0.3561, 0.7195, 0.6371], ["O", 0.1355, 0.6093, 0.7217], ["Si", 0.3197, 0.0208, 0.946], ["O", 0.6453, 0.1183, 0.8897], ["O", 0.8198, 0.4304, 0.689], ["Y", 0.6733, 0.4062, 0.7225], ["O", 0.4532, 0.8383, 0.8785], ["O", 0.2703, 0.8438, 0.7657], ["O", 0.1874, 0.8386, 0.6429], ["O", 0.6838, 0.3612, 0.9614], ["O", 0.4466, 0.2307, 0.7286], ["O", 0.7298, 0.0659, 0.6816], ["Si", 0.7335, 0.7899, 0.8791], ["Si", 0.6041, 0.971, 0.8726], ["O", 0.3498, 0.1062, 0.8513], ["Si", 0.9085, 0.6777, 0.7714], ["Si", 0.7499, 0.9182, 0.7341], ["Si", 0.5044, 0.4804, 0.8014], ["O", 0.8608, 0.759, 0.795], ["O", 0.5991, 0.992, 0.8385], ["Si", 0.2992, 0.4084, 0.8483], ["O", 0.1389, 0.043, 0.6353], ["O", 0.3428, 0.7026, 0.9609], ["Si", 0.1749, 0.3202, 0.675], ["O", 0.3108, 0.3495, 0.9146], ["O", 0.218, 0.925, 0.8115], ["Y", 0.2221, 0.5392, 0.9131], ["O", 0.8735, 0.945, 0.7112], ["O", 0.5535, 0.1337, 0.6869], ["O", 0.274, 0.7174, 0.8151], ["O", 0.0223, 0.8207, 0.9166], ["Si", 0.5415, 0.1539, 0.6529], ["O", 0.5195, 0.0542, 0.7776], ["O", 0.5627, 0.9082, 0.93], ["O", 0.7836, 0.532, 0.7594], ["Si", 0.8722, 0.1178, 0.6649], ["Si", 0.1979, 0.5056, 0.7221], ["Y", 0.5363, 0.5103, 0.9089], ["Si", 0.3047, 0.1542, 0.7094], ["Si", 0.7511, 0.7258, 0.8208], ["O", 0.6426, 0.7522, 0.7348], ["Si", 0.1953, 0.9729, 0.8435], ["O", 0.5126, 0.5649, 0.7726], ["O", 0.117, 0.3617, 0.7404], ["O", 0.9424, 0.9415, 0.9575], ["Y", 0.3442, 0.1264, 0.7754], ["O", 0.6518, 0.7946, 0.8157], ["O", 0.4533, 0.3199, 0.7961], ["Si", 0.6592, 0.2695, 0.8881], ["O", 0.6476, 0.5559, 0.8198], ["O", 0.0146, 0.8557, 0.6793], ["O", 0.4121, 0.3669, 0.8623], ["O", 0.8738, 0.1977, 0.6367], ["Si", 0.6437, 0.5723, 0.6631], ["O", 0.6615, 0.9994, 0.7296], ["O", 0.4951, 0.8079, 0.7691], ["O", 0.3594, 0.5974, 0.7342], ["Si", 0.5763, 0.003, 0.7004], ["O", 0.6033, 0.7437, 0.9652], ["O", 0.2057, 0.8919, 0.9639], ["Y", 0.0519, 0.1491, 0.7465]]}, "structure_after_r2scan": {"lattice_angstrom": [[9.567, 5.524, 0.0], [-9.567, 5.524, 0.0], [0.0, 0.0, 46.679]], "sites_fractional": [["Ga", 0.0012, 0.4981, 0.6011], ["Ga", 0.1715, 0.8309, 0.6038], ["Ga", 0.0158, 0.0063, 0.6029], ["Ga", 0.1713, 0.3356, 0.6029], ["Ga", 0.3369, 0.6704, 0.6003], ["Ga", 0.335, 0.1657, 0.604], ["Ga", 0.5024, 0.5052, 0.6024], ["Ga", 0.6696, 0.8375, 0.6001], ["Ga", 0.5012, 0.9996, 0.5963], ["Ga", 0.6668, 0.3305, 0.5986], ["Ga", 0.83, 0.6579, 0.6008], ["Ga", 0.841, 0.1691, 0.5996], ["N", 0.1663, 0.666, 0.5879], ["N", 0.3319, 0.9994, 0.5874], ["N", 0.1754, 0.1734, 0.5871], ["N", 0.3366, 0.5031, 0.5881], ["N", 0.5034, 0.8354, 0.5847], ["N", 0.5017, 0.3366, 0.5883], ["N", 0.6716, 0.67, 0.5877], ["N", 0.8441, 0.0012, 0.5882], ["N", 0.6712, 0.167, 0.586], ["N", 0.8328, 0.497, 0.5866], ["N", 0.9999, 0.8284, 0.5901], ["N", 0.0078, 0.3375, 0.5868], ["Ga", 0.1666, 0.6671, 0.546], ["Ga", 0.3317, 0.0001, 0.5457], ["Ga", 0.1683, 0.1684, 0.5459], ["Ga", 0.3333, 0.4999, 0.5462], ["Ga", 0.5001, 0.8329, 0.5441], ["Ga", 0.499, 0.3336, 0.5461], ["Ga", 0.6671, 0.6669, 0.5457], ["Ga", 0.8355, 0.0, 0.546], ["Ga", 0.6678, 0.167, 0.5445], ["Ga", 0.8337, 0.4999, 0.545], ["Ga", 0.0001, 0.8329, 0.5467], ["Ga", 0.0024, 0.3348, 0.5456], ["N", 0.0, 0.5, 0.5317], ["N", 0.1667, 0.8333, 0.5317], ["N", 0.0, 0.0, 0.5317], ["N", 0.1667, 0.3333, 0.5317], ["N", 0.3333, 0.6667, 0.5317], ["N", 0.3333, 0.1667, 0.5317], ["N", 0.5, 0.5, 0.5317], ["N", 0.6667, 0.8333, 0.5317], ["N", 0.5, 0.0, 0.5317], ["N", 0.6667, 0.3333, 0.5317], ["N", 0.8333, 0.6667, 0.5317], ["N", 0.8333, 0.1667, 0.5317], ["Ga", 0.0, 0.5, 0.4898], ["Ga", 0.1667, 0.8333, 0.4898], ["Ga", 0.0, 0.0, 0.4898], ["Ga", 0.1667, 0.3333, 0.4898], ["Ga", 0.3333, 0.6667, 0.4898], ["Ga", 0.3333, 0.1667, 0.4898], ["Ga", 0.5, 0.5, 0.4898], ["Ga", 0.6667, 0.8333, 0.4898], ["Ga", 0.5, 0.0, 0.4898], ["Ga", 0.6667, 0.3333, 0.4898], ["Ga", 0.8333, 0.6667, 0.4898], ["Ga", 0.8333, 0.1667, 0.4898], ["N", 0.1667, 0.6667, 0.4761], ["N", 0.3333, 1.0, 0.4761], ["N", 0.1667, 0.1667, 0.4761], ["N", 0.3333, 0.5, 0.4761], ["N", 0.5, 0.8333, 0.4761], ["N", 0.5, 0.3333, 0.4761], ["N", 0.6667, 0.6667, 0.4761], ["N", 0.8333, 1.0, 0.4761], ["N", 0.6667, 0.1667, 0.4761], ["N", 0.8333, 0.5, 0.4761], ["N", 0.0, 0.8333, 0.4761], ["N", 1.0, 0.3333, 0.4761], ["Ga", 0.1667, 0.6667, 0.4342], ["Ga", 0.3333, 1.0, 0.4342], ["Ga", 0.1667, 0.1667, 0.4342], ["Ga", 0.3333, 0.5, 0.4342], ["Ga", 0.5, 0.8333, 0.4342], ["Ga", 0.5, 0.3333, 0.4342], ["Ga", 0.6667, 0.6667, 0.4342], ["Ga", 0.8333, 1.0, 0.4342], ["Ga", 0.6667, 0.1667, 0.4342], ["Ga", 0.8333, 0.5, 0.4342], ["Ga", 0.0, 0.8333, 0.4342], ["Ga", 1.0, 0.3333, 0.4342], ["N", 0.0, 0.5, 0.4204], ["N", 0.1667, 0.8333, 0.4204], ["N", 0.0, 0.0, 0.4204], ["N", 0.1667, 0.3333, 0.4204], ["N", 0.3333, 0.6667, 0.4204], ["N", 0.3333, 0.1667, 0.4204], ["N", 0.5, 0.5, 0.4204], ["N", 0.6667, 0.8333, 0.4204], ["N", 0.5, 0.0, 0.4204], ["N", 0.6667, 0.3333, 0.4204], ["N", 0.8333, 0.6667, 0.4204], ["N", 0.8333, 0.1667, 0.4204], ["Ga", 0.0, 0.5, 0.3785], ["Ga", 0.1667, 0.8333, 0.3785], ["Ga", 0.0, 0.0, 0.3785], ["Ga", 0.1667, 0.3333, 0.3785], ["Ga", 0.3333, 0.6667, 0.3785], ["Ga", 0.3333, 0.1667, 0.3785], ["Ga", 0.5, 0.5, 0.3785], ["Ga", 0.6667, 0.8333, 0.3785], ["Ga", 0.5, 0.0, 0.3785], ["Ga", 0.6667, 0.3333, 0.3785], ["Ga", 0.8333, 0.6667, 0.3785], ["Ga", 0.8333, 0.1667, 0.3785], ["N", 0.1667, 0.6667, 0.3648], ["N", 0.3333, 1.0, 0.3648], ["N", 0.1667, 0.1667, 0.3648], ["N", 0.3333, 0.5, 0.3648], ["N", 0.5, 0.8333, 0.3648], ["N", 0.5, 0.3333, 0.3648], ["N", 0.6667, 0.6667, 0.3648], ["N", 0.8333, 1.0, 0.3648], ["N", 0.6667, 0.1667, 0.3648], ["N", 0.8333, 0.5, 0.3648], ["N", 0.0, 0.8333, 0.3648], ["N", 1.0, 0.3333, 0.3648], ["H", 0.3333, 1.0, 0.343], ["H", 0.1667, 0.1667, 0.343], ["H", 0.3333, 0.5, 0.343], ["H", 0.5, 0.8333, 0.343], ["H", 0.6667, 0.6667, 0.343], ["H", 0.6667, 0.1667, 0.343], ["H", 0.8333, 0.5, 0.343], ["H", 0.0, 0.8333, 0.343], ["H", 1.0, 0.3333, 0.343], ["Ga", 0.9901, 0.4932, 0.9966], ["Ga", 0.1687, 0.8361, 0.0003], ["Ga", 0.9903, 0.9887, 0.9964], ["Ga", 0.1611, 0.3291, 0.0007], ["Ga", 0.3298, 0.6688, 0.0003], ["Ga", 0.33, 0.1656, 0.0021], ["Ga", 0.4977, 0.5022, 0.9979], ["Ga", 0.6596, 0.8293, 0.0001], ["Ga", 0.5093, 0.0041, 0.0047], ["Ga", 0.6647, 0.3401, 0.0008], ["Ga", 0.8326, 0.6673, 0.9976], ["Ga", 0.8164, 0.1524, 0.0031], ["N", 0.1577, 0.661, 0.0118], ["N", 0.3381, 0.0031, 0.0146], ["N", 0.1584, 0.1582, 0.0127], ["N", 0.3296, 0.5001, 0.013], ["N", 0.4941, 0.8297, 0.0159], ["N", 0.4951, 0.334, 0.0135], ["N", 0.6654, 0.6617, 0.0135], ["N", 0.8317, 0.993, 0.0141], ["N", 0.6662, 0.1789, 0.0168], ["N", 0.8346, 0.504, 0.0132], ["N", 0.9999, 0.8319, 0.013], ["N", 0.9909, 0.3264, 0.0118], ["Ga", 0.1649, 0.6654, 0.0547], ["Ga", 0.3337, 0.0003, 0.0563], ["Ga", 0.1642, 0.1643, 0.0552], ["Ga", 0.3342, 0.5007, 0.0551], ["Ga", 0.4995, 0.832, 0.0567], ["Ga", 0.5, 0.3342, 0.0555], ["Ga", 0.6669, 0.6653, 0.0549], ["Ga", 0.8337, 0.9979, 0.0557], ["Ga", 0.6669, 0.1691, 0.0574], ["Ga", 0.8345, 0.5017, 0.0549], ["Ga", 0.999, 0.833, 0.0547], ["Ga", 0.9989, 0.3334, 0.055], ["N", 0.0, 0.5, 0.0693], ["N", 0.1667, 0.8333, 0.0693], ["N", 0.0, 0.0, 0.0693], ["N", 0.1667, 0.3333, 0.0693], ["N", 0.3333, 0.6667, 0.0693], ["N", 0.3333, 0.1667, 0.0693], ["N", 0.5, 0.5, 0.0693], ["N", 0.6667, 0.8333, 0.0693], ["N", 0.5, 0.0, 0.0693], ["N", 0.6667, 0.3333, 0.0693], ["N", 0.8333, 0.6667, 0.0693], ["N", 0.8333, 0.1667, 0.0693], ["Ga", 0.0, 0.5, 0.1113], ["Ga", 0.1667, 0.8333, 0.1113], ["Ga", 0.0, 0.0, 0.1113], ["Ga", 0.1667, 0.3333, 0.1113], ["Ga", 0.3333, 0.6667, 0.1113], ["Ga", 0.3333, 0.1667, 0.1113], ["Ga", 0.5, 0.5, 0.1113], ["Ga", 0.6667, 0.8333, 0.1113], ["Ga", 0.5, 0.0, 0.1113], ["Ga", 0.6667, 0.3333, 0.1113], ["Ga", 0.8333, 0.6667, 0.1113], ["Ga", 0.8333, 0.1667, 0.1113], ["N", 0.1667, 0.6667, 0.125], ["N", 0.3333, 1.0, 0.125], ["N", 0.1667, 0.1667, 0.125], ["N", 0.3333, 0.5, 0.125], ["N", 0.5, 0.8333, 0.125], ["N", 0.5, 0.3333, 0.125], ["N", 0.6667, 0.6667, 0.125], ["N", 0.8333, 1.0, 0.125], ["N", 0.6667, 0.1667, 0.125], ["N", 0.8333, 0.5, 0.125], ["N", 0.0, 0.8333, 0.125], ["N", 1.0, 0.3333, 0.125], ["Ga", 0.1667, 0.6667, 0.1669], ["Ga", 0.3333, 1.0, 0.1669], ["Ga", 0.1667, 0.1667, 0.1669], ["Ga", 0.3333, 0.5, 0.1669], ["Ga", 0.5, 0.8333, 0.1669], ["Ga", 0.5, 0.3333, 0.1669], ["Ga", 0.6667, 0.6667, 0.1669], ["Ga", 0.8333, 1.0, 0.1669], ["Ga", 0.6667, 0.1667, 0.1669], ["Ga", 0.8333, 0.5, 0.1669], ["Ga", 0.0, 0.8333, 0.1669], ["Ga", 1.0, 0.3333, 0.1669], ["N", 0.0, 0.5, 0.1806], ["N", 0.1667, 0.8333, 0.1806], ["N", 0.0, 0.0, 0.1806], ["N", 0.1667, 0.3333, 0.1806], ["N", 0.3333, 0.6667, 0.1806], ["N", 0.3333, 0.1667, 0.1806], ["N", 0.5, 0.5, 0.1806], ["N", 0.6667, 0.8333, 0.1806], ["N", 0.5, 0.0, 0.1806], ["N", 0.6667, 0.3333, 0.1806], ["N", 0.8333, 0.6667, 0.1806], ["N", 0.8333, 0.1667, 0.1806], ["Ga", 0.0, 0.5, 0.2226], ["Ga", 0.1667, 0.8333, 0.2226], ["Ga", 0.0, 0.0, 0.2226], ["Ga", 0.1667, 0.3333, 0.2226], ["Ga", 0.3333, 0.6667, 0.2226], ["Ga", 0.3333, 0.1667, 0.2226], ["Ga", 0.5, 0.5, 0.2226], ["Ga", 0.6667, 0.8333, 0.2226], ["Ga", 0.5, 0.0, 0.2226], ["Ga", 0.6667, 0.3333, 0.2226], ["Ga", 0.8333, 0.6667, 0.2226], ["Ga", 0.8333, 0.1667, 0.2226], ["N", 0.1667, 0.6667, 0.2363], ["N", 0.3333, 1.0, 0.2363], ["N", 0.1667, 0.1667, 0.2363], ["N", 0.3333, 0.5, 0.2363], ["N", 0.5, 0.8333, 0.2363], ["N", 0.5, 0.3333, 0.2363], ["N", 0.6667, 0.6667, 0.2363], ["N", 0.8333, 1.0, 0.2363], ["N", 0.6667, 0.1667, 0.2363], ["N", 0.8333, 0.5, 0.2363], ["N", 0.0, 0.8333, 0.2363], ["N", 1.0, 0.3333, 0.2363], ["H", 0.3333, 1.0, 0.2581], ["H", 0.1667, 0.1667, 0.2581], ["H", 0.3333, 0.5, 0.2581], ["H", 0.5, 0.8333, 0.2581], ["H", 0.6667, 0.6667, 0.2581], ["H", 0.6667, 0.1667, 0.2581], ["H", 0.8333, 0.5, 0.2581], ["H", 0.0, 0.8333, 0.2581], ["H", 1.0, 0.3333, 0.2581], ["Si", 0.3068, 0.3173, 0.9474], ["Si", 0.1885, 0.7853, 0.7975], ["O", 0.0749, 0.0287, 0.8393], ["O", 0.6343, 0.8516, 0.6374], ["O", 0.7285, 0.9465, 0.8798], ["O", 0.2147, 0.4776, 0.6885], ["O", 0.3838, 0.5118, 0.8216], ["O", 0.732, 0.7312, 0.6772], ["O", 0.663, 0.0205, 0.9776], ["O", 0.9155, 0.1272, 0.8159], ["Si", 0.4389, 0.9259, 0.7583], ["Si", 0.4888, 0.7565, 0.9447], ["O", 0.1625, 0.6986, 0.9065], ["O", 0.8391, 0.6743, 0.9582], ["O", 0.2589, 0.2653, 0.6934], ["O", 0.9858, 0.7881, 0.7451], ["O", 0.4228, 0.9516, 0.7245], ["O", 0.6217, 0.3084, 0.856], ["O", 0.7739, 0.5677, 0.6439], ["Si", 0.1538, 0.8365, 0.9009], ["O", 0.6848, 0.3025, 0.6407], ["Si", 0.0674, 0.1481, 0.8197], ["O", 0.2895, 0.9862, 0.9123], ["O", 0.8225, 0.7909, 0.8524], ["O", 0.1931, 0.0809, 0.7361], ["O", 0.2636, 0.032, 0.6869], ["Si", 0.8244, 0.4519, 0.6559], ["O", 0.4166, 0.1761, 0.6399], ["O", 0.7824, 0.3941, 0.9082], ["Y", 0.7078, 0.022, 0.8003], ["Si", 0.6218, 0.0566, 0.9467], ["O", 0.8872, 0.9867, 0.6575], ["O", 0.9655, 0.4954, 0.6392], ["O", 0.0274, 0.6766, 0.7908], ["O", 0.5788, 0.6666, 0.8736], ["O", 0.962, 0.4562, 0.9558], ["Si", 0.4982, 0.8478, 0.6496], ["O", 0.158, 0.2855, 0.8399], ["O", 0.1955, 0.3343, 0.6414], ["O", 0.2742, 0.5228, 0.8696], ["Si", 0.8053, 0.3643, 0.9424], ["O", 0.147, 0.1606, 0.7892], ["O", 0.5263, 0.5465, 0.6404], ["O", 0.492, 0.8614, 0.6836], ["O", 0.8396, 0.0133, 0.7626], ["Y", 0.4341, 0.7338, 0.8404], ["O", 0.3087, 0.1669, 0.9572], ["O", 0.5066, 0.2737, 0.8997], ["Si", 0.8716, 0.8761, 0.6816], ["O", 0.1472, 0.8623, 0.8666], ["O", 0.1761, 0.3217, 0.9617], ["O", 0.5898, 0.4692, 0.6893], ["Si", 0.1538, 0.9547, 0.6595], ["O", 0.7699, 0.7696, 0.9122], ["O", 0.4343, 0.6392, 0.9202], ["O", 0.4581, 0.4421, 0.9595], ["O", 0.4832, 0.0725, 0.9543], ["Y", 0.1552, 0.8188, 0.7203], ["Si", 0.4935, 0.6827, 0.7529], ["Si", 0.8953, 0.81, 0.9374], ["O", 0.521, 0.0106, 0.6377], ["O", 0.7661, 0.1992, 0.9398], ["Si", 0.4583, 0.2629, 0.8647], ["O", 0.0097, 0.2201, 0.6852], ["O", 0.3553, 0.7251, 0.6374], ["O", 0.1414, 0.625, 0.7219], ["Si", 0.32, 0.026, 0.9455], ["O", 0.6394, 0.1253, 0.8909], ["O", 0.8201, 0.4343, 0.6893], ["Y", 0.6734, 0.4089, 0.7228], ["O", 0.4506, 0.8494, 0.8782], ["O", 0.2677, 0.8571, 0.766], ["O", 0.1856, 0.8462, 0.6433], ["O", 0.6852, 0.3628, 0.9618], ["O", 0.4446, 0.2383, 0.7292], ["O", 0.7303, 0.0786, 0.6828], ["Si", 0.7315, 0.801, 0.8792], ["Si", 0.6018, 0.9817, 0.8727], ["O", 0.3421, 0.1184, 0.8518], ["Si", 0.9042, 0.686, 0.7715], ["Si", 0.7502, 0.9277, 0.7352], ["Si", 0.499, 0.4894, 0.8021], ["O", 0.8558, 0.7684, 0.7946], ["O", 0.6008, 0.008, 0.8388], ["Si", 0.2974, 0.4188, 0.8494], ["O", 0.1291, 0.0457, 0.6361], ["O", 0.3408, 0.7087, 0.9613], ["Si", 0.1731, 0.3281, 0.6752], ["O", 0.306, 0.3523, 0.9145], ["O", 0.2158, 0.9371, 0.8116], ["Y", 0.2133, 0.5452, 0.9137], ["O", 0.8703, 0.95, 0.712], ["O", 0.5491, 0.1386, 0.6869], ["O", 0.2713, 0.7296, 0.8152], ["O", 0.0201, 0.8308, 0.9162], ["Si", 0.5395, 0.158, 0.6529], ["O", 0.5177, 0.0642, 0.7775], ["O", 0.5621, 0.9117, 0.9299], ["O", 0.7804, 0.5384, 0.7598], ["Si", 0.8705, 0.1231, 0.6657], ["Si", 0.2011, 0.5192, 0.7215], ["Y", 0.5293, 0.5184, 0.9081], ["Si", 0.3028, 0.1646, 0.7098], ["Si", 0.7477, 0.7377, 0.8206], ["O", 0.6449, 0.7622, 0.7373], ["Si", 0.1898, 0.983, 0.8434], ["O", 0.5013, 0.5702, 0.7732], ["O", 0.1208, 0.3779, 0.7406], ["O", 0.9402, 0.9464, 0.9579], ["Y", 0.3429, 0.1375, 0.7758], ["O", 0.6502, 0.8084, 0.8155], ["O", 0.4503, 0.329, 0.7975], ["Si", 0.6541, 0.2769, 0.8889], ["O", 0.6434, 0.5681, 0.82], ["O", 0.0114, 0.8601, 0.6801], ["O", 0.4148, 0.3817, 0.8632], ["O", 0.8732, 0.2004, 0.637], ["Si", 0.6437, 0.5753, 0.6634], ["O", 0.6581, 0.0048, 0.7303], ["O", 0.4858, 0.8133, 0.7693], ["O", 0.3657, 0.6083, 0.7319], ["Si", 0.5742, 0.01, 0.7009], ["O", 0.5989, 0.7446, 0.965], ["O", 0.2071, 0.8962, 0.9634], ["Y", 0.0531, 0.1658, 0.7471]]}, "definitions": "The barrier for holes is the channel's valence edge less the insulator's, and that for electrons is the insulator's conduction edge less the channel's. By our own rule, the glass's valence edge passes over one filled level for every 20 anions, which in oxides usually puts it 0.2 to 0.7 eV under the highest, and with nitrogen can put it further. Its conduction edge passes over up to as many empty levels that are spread over fewer than ten atoms.", "run_times": ["r²SCAN and HSE06 on the channel's crystal (4 atoms): 11 s on 16 vCPUs (Intel Xeon).", "melt, quench and vibrations of the glass with PET-MAD, 6 runs (116 atoms): 2,917 to 3,143 s each on 4 vCPUs (AMD EPYC).", "r²SCAN relaxation of the glass in the DFT code, 6 runs (116 atoms): 120 to 729 s each on 16 vCPUs (AMD EPYC, Intel Xeon).", "levels of the glass in the DFT code, once with HSE06 and twice with dielectric-dependent PBE0, 6 runs (116 atoms): 244 to 573 s each on 16 vCPUs (AMD EPYC, Intel Xeon).", "melt and quench of the insulator on the channel with PET-MAD, 10 runs (293 atoms): 871 to 1,643 s each on 16 vCPUs (AMD EPYC, Intel Xeon).", "r²SCAN relaxation of the stack in the DFT code, 10 runs (383 atoms): 288 to 1,454 s each on 16 vCPUs (AMD EPYC, Intel Xeon)."]}